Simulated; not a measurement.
{"formula": "KHF2", "space_group": "I4/mcm", "property": "the optical frequencies, with the atoms that move in each", "method": {"name": "lattice dynamics at Γ, starting from the crystal as relaxed in rVV10", "program": "VASP 6.6.1", "run_in": "rVV10", "as_run": ["VASP calculated the vibrations at Γ from displacements in rVV10, for the relaxed crystal."], "in_general": "The harmonic frequencies at the zone centre of the primitive cell are calculated in the ground state's own method and magnetic order, for a metal or an insulator. They leave out the longitudinal shift, anharmonicity and the rest of the zone, so they can't show that a crystal is stable. Against 15 or more crystals' measurements, r²SCAN's and HSE06's highest frequency was typically 2 or 3% off, more if soft. Our DFT code gives the force constants, or VASP the forces on displaced atoms, from which our own scripts take them. The scripts impose the crystal's symmetry and the acoustic sum rule, and find the modes."}, "notes": ["VASP calculated the vibrations at Γ from displacements in rVV10, for the relaxed crystal."], "values": {"lowest_optical_vibration_at_Γ_in_cm⁻¹": 99, "highest_vibration_at_Γ_without_the_longitudinal_shift_in_cm⁻¹": 1395}, "structure": {"cell": {"a": 5.629, "c": 6.716}, "sites": [["K", "4a", 0, 0, 0.25], ["H", "4d", 0, 0.5, 0], ["F", "8h", 0.1452, 0.6452, 0]], "relaxed_in": "rVV10", "starting_structure": "a measured one from the Crystallography Open Database"}, "notes_on_the_results": {"notes": ["Optical vibrations at Γ in cm⁻¹, each with the element that has the largest share of its kinetic energy: 99 (×2, 53% K), 124 (97% F), 140 (×2, 67% F), 149 (62% K), 157 (100% F), 160 (×2, 53% F), 169 (50% K), 196 (×2, 79% F), 219 (62% F), 610 (100% F), 620 (100% F), 1168 (×2, 98% H), 1177 (98% H), 1230 (97% H), 1395 (×2, 98% H). In a polar crystal these are the transverse frequencies.", "Each element's frequency in cm⁻¹, if one of its atoms moved in every primitive cell, all in step, with the other atoms held, as a root mean square over sites and directions: K 135, H 1245 and F 315. The root mean square of all the frequencies at Γ, with the three acoustic ones as zero, is 665 cm⁻¹."]}, "run_times": {"this_calculation": ["VASP, rVV10 forces in one displaced cell for Γ phonons, 7 runs (8 atoms, 5×5×5 k-mesh): 37 to 75 s each on 16 vCPUs, summing to 6.0 min."]}}